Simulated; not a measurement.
{"formula": "Mn2NiSn3", "space_group": "Cmmm", "property": "magnetic moments under pressure", "method": {"name": "r²SCAN, from cells of slightly less and more volume with the shape and atoms relaxed, at 0 K", "program": "dft", "known_error": "In our tests of r²SCAN on three strongly magnetic metals, the net moment's fall with pressure was within 12% of the measured one in two of them, but three times too small in YFe₂, and in 29 crystals whose d ln m/d ln V was 1 or more, another meta-GGA found no magnetic order in half, and typically differed by a factor of two in the rest."}, "notes": ["r²SCAN can give V, Cr or Mn moments that are too large, or that the real metal lacks, and may then make it far too soft. In one test, on ten metals in which a third or more of the atoms were of those elements and had at least 1 μB, three bulk moduli were 24 to 43% below the measured ones, and the rest within 18%.", "The values leave out spin–orbit coupling.", "The remaining notes are on the crystal's structure and ground state.", "r²SCAN puts grey tin, the reference for Sn, about 0.1 eV per atom too far below white tin, the metal (against the real difference in Mehl et al., arXiv:2010.07168). So a metal's formation energy can be about 0.1 eV too high for each Sn atom, as our fit to measured intermetallics also finds, with a wide scatter. That changes its energy above the hull only where elemental Sn is a competing phase.", "r²SCAN can give a metal moments that are too large, or that the real one lacks, and can choose the wrong order.", "r²SCAN's large moments on Mn made several metals' volumes over 5% too large in our tests."], "caution": "Some of these results are doubtful; see the notes after them.", "values": {"log_moment_slope_with_log_volume": 1.25, "hydrostatic_bulk_modulus_GPa": 71.1}, "structure": {"cell": {"a": 5.448, "b": 9.42, "c": 4.465}, "sites": [["Mn", "4e", 0.25, 0.25, 0], ["Ni", "2a", 0, 0, 0], ["Sn", "2b", 0.5, 0, 0], ["Sn", "4j", 0, 0.1622, 0.5]], "relaxed_in": "r²SCAN", "starting_structure": "a calculated one from the Open Quantum Materials Database"}, "ground_state": {"method": "r²SCAN", "program": "dft", "energy_above_hull_meV_per_atom": 50, "magnetic_order": "antiferromagnetic"}, "notes_on_the_results": {"notes": ["With 2% less and more volume (steps of 0.02 in ln V), and the shape and atoms relaxed, in the same magnetic order, the pressure changes by +1.55 and −1.29 GPa, which is a bulk modulus of 71.1 GPa. Each 1% of volume changes a by 0.42%, b by 0.27% and c by 0.31%.", "The integral of the spin density's size, which is 1.32 μB per atom, changes by −2.43% when squeezed and by +2.59% when stretched, so d ln m/d ln V is 1.25.", "Its elastic constants give a hydrostatic bulk modulus of 67.5 GPa instead, so the modulus and any slopes are rough."]}, "run_times": {"this_property": ["r²SCAN relaxation in a fixed cell, 8 runs (12 atoms, 384 k-points, spin-polarised): from 13 s (1 step) to 63 s (2 steps) on 16 vCPUs, summing to 4.1 min."]}}